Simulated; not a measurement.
{"formula": "CaHPO4", "space_group": "P1", "property": "spin–orbit splittings at the band edges", "method": {"name": "r²SCAN with spin–orbit coupling", "program": "dft", "known_error": "In our tests on 11 semiconductors with no atom heavier than tellurium, r²SCAN's split-off energies were typically 5% under the measured ones (in Carrier and Wei, arXiv:cond-mat/0403409), while its gaps are usually too narrow, and its spin splittings have had only one test against measurement (Sakano et al., arXiv:1205.3005)."}, "notes": ["The bands, and so the gap, were made self-consistent with spin–orbit coupling, with no atom moved.", "The remaining notes are on the crystal's structure and ground state.", "The gap in r²SCAN is typically 20 to 30% too narrow, by our tests."], "caution": "The crystal's structure or ground state is in some doubt; see the notes after the results.", "structure": {"cell": {"a": 6.63, "b": 6.913, "c": 7.003, "alpha": 75.92, "beta": 83.64, "gamma": 88.43}, "sites": [["Ca", "1a", 0, 0, 0], ["Ca", "1a", 0.1229, 0.4108, 0.5453], ["Ca", "1a", 0.395, 0.8995, 0.6055], ["Ca", "1a", 0.7236, 0.5485, 0.939], ["H", "1a", 0.3056, 0.2559, 0.218], ["H", "1a", 0.5622, 0.7005, 0.2961], ["H", "1a", 0.6759, 0.2366, 0.8138], ["H", "1a", 0.8261, 0.1736, 0.3173], ["P", "1a", 0.1833, 0.5012, 0.986], ["P", "1a", 0.5034, 0.9983, 0.0608], ["P", "1a", 0.6124, 0.4059, 0.4768], ["P", "1a", 0.9389, 0.9171, 0.5476], ["O", "1a", 0.0389, 0.6697, 0.0111], ["O", "1a", 0.0494, 0.0586, 0.6408], ["O", "1a", 0.0682, 0.3559, 0.9012], ["O", "1a", 0.0823, 0.7486, 0.5205], ["O", "1a", 0.2293, 0.3877, 0.2053], ["O", "1a", 0.3497, 0.9857, 0.9214], ["O", "1a", 0.3826, 0.5702, 0.8622], ["O", "1a", 0.4075, 0.0442, 0.252], ["O", "1a", 0.444, 0.2551, 0.5583], ["O", "1a", 0.5018, 0.6173, 0.4319], ["O", "1a", 0.6444, 0.816, 0.1], ["O", "1a", 0.6621, 0.177, 0.9615], ["O", "1a", 0.7299, 0.3813, 0.2838], ["O", "1a", 0.7374, 0.8486, 0.6676], ["O", "1a", 0.7601, 0.4045, 0.6313], ["O", "1a", 0.8982, 0.0382, 0.3293]], "relaxed_in": "r²SCAN", "starting_structure": "a calculated one from the Materials Project"}, "values": {"r²SCAN_gap_without_the_coupling_eV": 6.22, "r²SCAN_gap_with_the_coupling_eV": 6.22, "valence_top_at": "Γ", "conduction_bottom_at": "Γ", "valence_spin_splitting_meV": 0, "valence_spin_splitting_coefficient_α_eV_Å": "under 0.05", "conduction_spin_splitting_meV": 0, "conduction_spin_splitting_coefficient_α_eV_Å": "under 0.05"}, "ground_state": {"method": "r²SCAN", "program": "dft", "energy_above_hull_meV_per_atom": 0, "magnetic_order": "none"}, "notes_on_the_results": {"notes": ["Without the coupling, neither edge is a threefold level that lies clear of the other bands, so no split-off energy is given.", "Spins at the valence edge: the band's two branches lie within 1 meV of each other. Near Γ they have no splitting that is linear in k, or one with a coefficient under 0.05 eV Å. The fit gives about 0.006, which is too small to be resolved here.", "Spins at the conduction edge: the band's two branches lie within 1 meV of each other. Near Γ they have no splitting that is linear in k, or one with a coefficient under 0.05 eV Å.", "The remaining notes are on the crystal's structure and ground state.", "Learned potentials relaxed some other structures of this formula and put them higher, and DFT didn't calculate them, so one may still be lower."]}, "run_times": {"this_property": ["r²SCAN+SOC single point with band energies (28 atoms, 36 k-points, with a search for the band edges over many further k-points): 2.0 min on 16 vCPUs (AMD EPYC)."]}}